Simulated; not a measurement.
{"formula": "CsNaNpBr6", "space_group": "P-31c", "property": "magnetic ground state among collinear orders", "method": {"name": "r²SCAN+rVV10", "program": "dft", "known_error": "On compounds of Ce, Yb and the actinides in our tests, it told rightly whether a magnet has a net moment or is an antiferromagnet in 29 of 41, and gave moments to 30 of 43 that have no magnetic order."}, "notes": ["The moments are spins alone, and a site's is that within a sphere whose radius is about 0.4 of its atom's shortest bond.", "The values with spin–orbit coupling rest on a further run, with no atom moved and the spins started along c. All the others leave it out. A small change in an actinide's spin doesn't show that the coupling matters little.", "A partly filled 5f shell has several states in r²SCAN, and a calculation can end in one that is up to 0.1 eV per atom above the lowest, with another gap and another ranking of the magnetic orders.", "The moments on neptunium are the spins alone, without the orbital moment, which opposes the spin and is usually as large or larger. The real moments on neptunium, and their order, may be quite different, or they may vanish.", "r²SCAN puts the filled 5f levels of neptunium too high and the empty ones too low, so the real gap may be much wider than r²SCAN's, as it was by 1.5 to 2 eV in our tests of three dioxides.", "With spin–orbit coupling a gap in r²SCAN+rVV10 is usually too narrow, so it needn't be nearer the real one than the gap without."], "caution": "Some of these results are doubtful; see the notes after them.", "values": {"magnetic_order": "ferromagnetic", "kind_of_order_is_decided_in_this_method": false, "net_moment_μB_per_formula_unit": 3.0, "magnetisation_T": 0.095, "site_moments_μB": {"Np": 2.97}, "with_spin_orbit": {"sizes_of_spin_moments_μB": {"Np": 2.82}, "net_spin_moment_μB_per_formula_unit": 2.88}, "without_it_on_the_same_k_points": {"sizes_of_spin_moments_μB": {"Np": 2.97}, "net_spin_moment_μB_per_formula_unit": 3.0}}, "structure": {"cell": {"a": 7.36, "c": 15.76}, "sites": [["Cs", "2b", 0, 0, 0], ["Na", "2c", "1/3", "2/3", 0.25], ["Np", "2d", "2/3", "1/3", 0.25], ["Br", "12i", 0.0161, 0.3741, 0.6476]], "relaxed_in": "r²SCAN+rVV10", "starting_structure": "a calculated one from the Alexandria database"}, "ground_state": {"method": "r²SCAN+rVV10", "program": "dft", "energy_above_hull_meV_per_atom": 47}, "notes_on_the_results": {"notes": ["The magnetic order is undecided, since the lowest states are too close to rank with confidence. One of them has opposed spins and no net moment, and the values are for another. The spins lie 7.4 Å or more apart and hardly couple, so they would be paramagnetic at all but the lowest temperatures.", "This is the lowest state found from seven collinear starts. With the full k-points, and relaxed only where that promised a gain, the best other state, in which the share of Np–Np pairs that are opposed is none at 7.36 Å and all at 8.95 Å, lies within 0.1 meV per Np of it. The gap depends on the order: in r²SCAN+rVV10 and on the same k-points, another state, with opposed spins and no net moment, has a gap that is 0.06 eV wider."]}}